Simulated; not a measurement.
{"formula": "TiFe4Ga", "space_group": "F-43m", "property": "magnetic ground state among collinear orders", "method": {"name": "r²SCAN", "program": "dft", "known_error": "On metals of V to Ni other than oxides and halides in our tests, it told rightly whether a magnet has a net moment or is an antiferromagnet in 82 of 96, made strong magnets' net moments 14% too large on average, and gave moments to 13 of 22 that have no magnetic order. Its competing phases and elements may have used any of our builds. Put on one zero, their energies agreed within 0.13 meV per atom in nine of ten, but about one magnetic run in fifty ended in another state."}, "notes": ["The moments are spins alone, and a site's is that within a sphere whose radius is about 0.4 of its atom's shortest bond.", "The polarisation is averaged over about 0.1 eV.", "Moments that are too large can reverse the polarisation's sign, as they do in iron.", "r²SCAN puts the magnetic metals Cr, Fe and Co too low in energy beside many of their compounds, so one that has been made can seem unstable, most of all where that element is among its competing phases.", "In our tests r²SCAN made most magnetic metals' net moments too large, a few by over half. A weak moment can be several times too large, and even a large one may not be real."], "caution": "Some of these results are doubtful; see the notes after them.", "values": {"magnetic_order": "ferrimagnetic", "kind_of_order_is_decided_in_this_method": true, "net_moment_μB_per_formula_unit": 7.2, "magnetisation_T": 1.1, "site_moments_μB": {"Ti": -1.17, "Fe": 2.3, "Ga": -0.1}, "spin_polarisation_at_fermi_level_percent": 33, "list_of_orders": [{"order": "the ground state's order (spins opposed in none of the Fe–Fe pairs at 2.37 Å, none at 2.39 Å and all of the Fe–Ti pairs at 2.80 Å)", "energy_meV_per_magnetic_atom": 0}, {"order": "spins opposed in half of the Fe–Fe pairs at 2.37 Å, none at 2.39 Å and 3/4 of the Fe–Ti pairs at 2.80 Å (0.5 μB on Ti)", "energy_meV_per_magnetic_atom": 106}, {"order": "spins opposed in none of the Fe–Fe pairs at 2.37 Å, half at 2.39 Å and half of the Fe–Ti pairs at 2.80 Å (0.2 μB on Ti)", "energy_meV_per_magnetic_atom": 130}]}, "structure": {"cell": {"a": 6.741}, "sites": [["Ti", "4a", 0, 0, 0], ["Fe", "16e", 0.6244, 0.6244, 0.6244], ["Ga", "4c", 0.25, 0.25, 0.25]], "relaxed_in": "r²SCAN", "starting_structure": "a calculated one from the Alexandria database"}, "ground_state": {"method": "r²SCAN", "program": "dft", "energy_above_hull_meV_per_atom": 76}, "notes_on_the_results": {"notes": ["By their coarse meshes of k-points, the list's energies can be several meV off.", "Spins are parallel out to 2.39 Å, and opposed in all of the Fe–Ti pairs at 2.80 Å.", "This is the lowest state found from 17 collinear starts. The list's distances and energies, per Ti or Fe atom, are from rougher runs with fewer k-points, on the structure relaxed from parallel spins. Some spins of a parallel start turned over by themselves, so there is no relaxed parallel state to compare with. The list leaves out further states, from +142 up."]}}